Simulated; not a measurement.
{"formula": "La4PtS7", "space_group": "C2/m", "property": "Bader charges", "method": {"name": "r²SCAN, with Bader's analysis of the density", "program": "our DFT code", "known_error": "In our tests on over 100 crystals, our DFT code's and VASP's mean charges of an element differed by 0.01 e in the median, and by about 0.3 e at most, in perchlorates, where our DFT code's match a calculation with all the electrons."}, "notes": ["Sites are numbered by element in the order of the structure's list, and are given only where an element's atoms differ by 0.05 e or more.", "A Bader charge is not an oxidation state: in a salt it's usually smaller, and in an alloy it also counts how the atoms share the space.", "Our own script averages the atoms' charges, and gives any maximum of the density on a bond between two like atoms of a non-metal or metalloid to those atoms.", "Electrons between the atoms, as in an electride, count as an atom's unless the density has a maximum there.", "The values leave out spin–orbit coupling."], "values": {"mean_charges_e": {"La": 1.93, "Pt": 0.19, "S": -1.13}, "charges_of_unlike_sites_e": {"La1": 1.9, "La2": 1.96, "S1": -0.83, "S2": -1.05, "S3": -1.22, "S4": -1.28}, "mean_basin_volumes_Å3": {"La": 21.2, "Pt": 23.7, "S": 27.3}}, "structure": {"cell": {"a": 15.488, "b": 4.698, "c": 10.883, "beta": 130.85}, "sites": [["La", "4i", 0.2773, 0, 0.6727], ["La", "4i", 0.4112, 0, 0.2196], ["Pt", "2a", 0, 0, 0], ["S", "2b", 0, 0.5, 0], ["S", "4i", 0.0683, 0, 0.2669], ["S", "4i", 0.2198, 0, 0.8638], ["S", "4i", 0.3632, 0, 0.447]], "relaxed_in": "r²SCAN", "starting_structure": "a calculated one from the Open Quantum Materials Database"}, "ground_state": {"method": "r²SCAN", "program": "our DFT code", "energy_above_hull_meV_per_atom": 113, "magnetic_order": "none"}, "run_times": {"this_property": ["Our DFT code, r²SCAN single point with Bader charges (12 atoms, 375 k-points): 22 s on 16 vCPUs (AMD EPYC)."]}}